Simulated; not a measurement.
{"formula": "LuBi3O6", "space_group": "R-3", "property": "point defect", "of": {"defect": "Bi vacancy"}, "method": {"name": "r²SCAN supercell at one k-point, searched from several starting structures in PBEsol, corrected for its size, and set against HSE06's band edges", "program": "VASP 6.6.1, with our DFT code for the band edges and the permittivity, and pydefect 0.10.1 for the correction", "known_error": "This sort of defect wasn't checked systematically, but donors' levels deeper than 0.1 eV were 0.4 eV from measured ones on average, and anion vacancies' 0.6 eV; formation energies were 0.5 eV off for Schottky and Frenkel pairs, nearly all in halides, and a like calculation of neutral oxygen vacancies was 0.8 eV off."}, "notes": ["Charges from +3 to −3 were calculated, in a supercell of 60 atoms whose images lie 10.3 Å apart. There, at one mean-value k-point, away from Γ, VASP relaxed 43 defect structures with PBEsol, and then, with r²SCAN, the best at each charge that the defect held. A relaxation stops, often at its first step in the second functional, once it is predicted to gain under 4 meV more in the first or 8 meV in the second, and that gain is counted. One that runs out of steps may have up to 50 meV left. The size correction (after Kumagai and Oba) uses a static permittivity of 19 to 41 by axis.", "The band edges are HSE06's, by our DFT code, 3.5 eV apart. Aligned by the mean electrostatic potential, HSE06's valence-band top lies 0.50 eV below r²SCAN's, and its conduction-band bottom 0.21 eV above r²SCAN's, whose gap is 2.75 eV with the supercell's settings. These values leave out spin–orbit coupling, which narrows the ground state's gap by 0.25 eV. Unless it is said below, a deep level stays put while those edges move, so its depth changes by that edge's shift.", "Only the nearest neighbours are listed, so longer bonds may be left out.", "The remaining notes are on the crystal's structure and ground state.", "With spin–orbit coupling a gap in r²SCAN is usually too narrow, so it needn't be nearer the real one than the gap without."], "caution": "Some of these results are doubtful; see the notes after them.", "values": {"stable_charges": null, "transition_levels": null, "formation_energy_with_fermi_level_at_valence_band_top_eV": null, "formation_energy_with_fermi_level_in_mid_gap_eV": null}, "structure": {"cell": {"a": 10.336, "c": 10.951}, "sites": [["Lu", "3a", 0, 0, 0], ["Lu", "3b", 0, 0, 0.5], ["Bi", "18f", 0.0494, 0.257, 0.2058], ["O", "18f", 0.021, 0.1737, 0.869], ["O", "18f", 0.0526, 0.202, 0.3921]], "relaxed_in": "r²SCAN", "starting_structure": "a calculated one from the Materials Project"}, "ground_state": {"method": "r²SCAN", "program": "our DFT code", "energy_above_hull_meV_per_atom": 67, "magnetic_order": "none"}, "notes_on_the_results": {"notes": ["The defect's levels aren't settled, since at a charge of +3 the whole cell rearranged. Started from the same rearrangement, the perfect supercell gains nothing that matters in PBEsol, so the rearrangement is the defect's own, and reaches too far for this cell.", "The study goes on without counting those runs of the defect, so none of the numbers below is settled. That leaves no calculated state at a charge of +3, though one there may be stable. It may lie far lower, so any formation energy below may be far too high, and any charge beyond those that were calculated is a guess. As the Fermi level rises through the gap, the defect's charge goes from +2 to −1, then −3. (+2/−1) lies 0.62 eV above the valence-band top and 2.83 eV below the conduction-band bottom. It takes more than one electron at once (negative U), and there the charge +1 lies 0.56 eV higher and 0 lies 0.44 eV higher. (−1/−3) isn't settled: at a charge of −2, the search for a trapped hole found only one that has at most a quarter of its orbital on any one atom, and whose depth this method can't give. Such a carrier can still be a small polaron that one atom shares with its neighbours. By r²SCAN or r²SCAN+rVV10, with the self-interaction taken out, most that we examined had over two thirds of their orbital on seven atoms. Whatever that state's energy, the charges −1 and −3 cross 1.07 eV above the valence-band top and 2.38 eV below the conduction-band bottom. The charge of −1 may not be stable at all, since the state at a charge of −2 may lie lower.", "At a charge of −3, its 4 nearest O (at first 2.12 to 2.43 Å away) move by 0.3 to 0.5 Å outwards. At a charge of −1, its 4 nearest O (at first 2.12 to 2.43 Å away) move by 0.2 to 0.4 Å outwards. At a charge of +2, with one unpaired electron and 90% of the atoms' spin on two O, one O atom nearby moves 1.2 Å, and then has 1 O at 1.34 Å, while 4 other O atoms move 0.7 to 1.0 Å.", "Formation energy, not settled: 0.14 eV with the Fermi level in mid-gap (1.31 eV at the valence-band top and −5.04 eV at the conduction-band bottom), under the conditions of growth that favour the defect most, with a chemical potential, counted from the element at 0 K, of −1.56 eV for Bi, in equilibrium with O₂ gas at 1000 K and 1 bar and solid Bi₂O₃ from the Materials Project. Under the conditions that favour it least, it costs 1.56 eV more. Where the energy is below zero, the defect would form until it had moved the Fermi level. These energies put the crystal 67 meV per atom above its competing phases of other formulas, so it is taken as level with them, which narrows the chemical potentials' range or fixes them.", "At a charge of 0 the defect can capture an electron from the conduction-band bottom, which frees 3.27 eV. Its luminescence isn't settled, since its levels aren't, so these numbers are only for information. The atoms then move, by 2.7 amu^½ Å in mass-weighted distance, and give 0.63 eV to phonons, so the emission peaks at 2.64 eV. Of that relaxation, 0.20 eV is the correction for the cell's size, mostly for the ions' polarisation beyond it. The motion and its forces are only those within the cell. By the forces that set off that motion, the phonons' mean energy is 57 meV, and so the Huang–Rhys factor is 11. That makes the band 0.45 eV wide at half its height in the cold, and 0.50 eV at 300 K. The two states' parabolas cross 2.7 eV up, which is the classical barrier to capture without light. Any error in HSE06's gap passes into these energies. This capture is at the level (0/−1), 0.18 eV above the valence-band top and 3.27 eV below the conduction-band bottom. That isn't among the levels above, since the state at a charge of 0 misses being stable by 0.44 eV where it comes nearest. In that state, with one unpaired electron and 84% of the atoms' spin on six O and one Bi, its 4 nearest O (at first 2.12 to 2.43 Å away) move by 0.2 to 0.4 Å outwards.", "At a charge of +2, +1 and −1 at least one starting structure didn't settle, or rearranged the whole cell, and is left out. At a charge of −1 or above, the vacancy's holes can bond the anions around it in many ways. So further starting structures brought those anions together, or moved one towards the empty site. The most promising new structures, if any, were also relaxed in r²SCAN, and count where it finds them clearly lower. A still lower one isn't ruled out.", "These further numbers aren't settled. A state at a charge of −2 isn't counted, since a carrier might trap itself more deeply. A state at a charge of +3 isn't counted, since the whole cell rearranged. If they are counted, then by r²SCAN's own states, at +3, +2, +1, 0, −1, −2 and −3, the metastable (−2/−3) lies 0.90 eV above the valence-band top, and the uncounted state at a charge of +3 misses being stable by 0.44 eV. At a charge of −2 the search for a trapped hole found one that is bound by 1.02 eV, but only 22% of it lies on its leading atom. The distortion that traps the hole costs 0.81 eV, so that its light would peak at 1.63 eV.", "The remaining notes are on the crystal's structure and ground state.", "Without spin–orbit coupling, a wide gap in r²SCAN of an oxide of Bi is typically within about 10% of the measured edge of absorption."]}, "run_times": {"this_property": ["Our DFT code, r²SCAN single point (20 atoms, 54 k-points): 15 s on 4 vCPUs (AMD EPYC).", "Our DFT code, HSE06 single point with band energies (20 atoms, 54 k-points, bands at 1 k-point): 2.3 min on 16 vCPUs (AMD EPYC).", "Our DFT code, r²SCAN single point with band energies (20 atoms, 54 k-points, bands at 4 k-points): 6 s on 4 vCPUs (AMD EPYC 9R45).", "Our DFT code, r²SCAN DFPT Γ-point phonons, permittivity and Born charges with their ground state (20 atoms, 54 k-points, further k-points of its own for the field's response): 3.7 min on 4 vCPUs (Intel Xeon 6975P-C).", "pydefect, finite-size charge corrections, 60 runs: 1 to 5 s each on 4 vCPUs, summing to 2.5 min.", "Its runs, timed or not, include those on the perfect crystal, and any on an element, but not those behind its hull of competing phases."]}}